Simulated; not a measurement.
{"guest": "Br", "face": "NiAl(110)", "about": "Br in place of Ni, from the face inwards. That bears on whether it gathers at the face of a growing film of NiAl, or is buried in it. The face was cut from the crystal with a = 2.88 Å, with Al and Ni outermost.", "method": "Plane-wave PAW DFT in VASP 6.6.1, with its usual datasets at 450 eV. rev-vdW-DF2 made the structures, from the proposals of the learned potential PET-MAD. RPBE, BEEF-vdW and r²SCAN+rVV10 are single points on those, with all lengths scaled to each one's own lattice. The face is an ideal one, in a small cell with no other defect, and energies are electronic unless they say otherwise. The slab is Al36Ni36, 10.3 Å thick with its lowest 24 atoms held, in a cell of 0.70 nm² by 23.7 Å. Its k-mesh is 3×3 for structures and 4×4 shifted for energies, which are extrapolated from a Gaussian smearing of 0.2 eV, and have a dipole correction. The slab's runs have no spin, and each state was tested for a magnet from one start in rev-vdW-DF2. Against rev-vdW-DF2's, lengths are +1.3% in RPBE, +0.7% in BEEF-vdW, -0.7% in r²SCAN+rVV10. The guest is counted from HBr less ½ H2, in the gas, and the atom that it replaces from ferromagnetic solid Ni, which needn't be in equilibrium with this compound.", "search": "One Ni atom was replaced in each of 3 of its planes. At each site, PET-MAD relaxed 32 starts up to 1.5 Å off the site, and DFT the lowest one or two that stayed within 2.4 Å of it and left the other atoms on theirs. Any structure in which whole planes of the film had slid was set aside, even if lower, since these values are for the unfaulted film. The guest may be lower between the atoms, on top of the face, or where a neighbour has filled the site, none of which is sought here, and nor is any barrier.", "known_errors": ["Our check against measurements, mostly quoted ones, had only lone atoms in pure metals, with no halogen and only two on a lattice site. It added the interstitials' zero-point energies. For the deepest H's energy against the enthalpy of solution in the bulk, in 14 cases (H), rev-vdW-DF2 was off by a mean 0.11 eV (24% of their mean size), and by 21% in the changes between them, which met our mark. The first figure is 42% in RPBE, 52% in BEEF-vdW and 23% in r²SCAN+rVV10. For the face's state against the deepest, beside the enthalpy of segregation, in 15 cases (C, S, Si and H), rev-vdW-DF2 was off by a mean 0.29 eV (23% of their mean size), and by 56% in the changes between them, which missed our mark. The first figure is 25% in RPBE, 25% in BEEF-vdW and 30% in r²SCAN+rVV10. Those on a lattice site were off by 0.70 eV (50%) and 0.75 eV (79%), against measurements that we had marked beforehand as weak.", "In random samples, the differences between a case's states and tops moved by a mean 0.01 eV (1% of their mean size) and at most 0.10 eV, in 174 cases, with two more k-points each way in rev-vdW-DF2. Lone atoms' formation energies then moved by a mean 0.01 eV (1% of their mean size) and at most 0.14 eV, in 171 cases. The Bader charges' grid wasn't tested.", "Our DFT code, a second code with its own datasets, differed on the energies between states and tops by a mean 0.02 eV (1% of their mean size) and at most 0.14 eV, in 122 cases, and in r²SCAN+rVV10 by a mean 0.02 eV (1% of their mean size) and at most 0.15 eV, in 122 cases. It didn't repeat the formation energies.", "On lattice sites, a larger slab moved those differences in rev-vdW-DF2 by a mean 0.11 eV (13% of their mean size) and at most 0.53 eV, in 18 cases, and the formation energies by a mean 0.09 eV (5% of their mean size) and at most 0.59 eV, in 20 cases.", "Between the atoms, a larger slab moved those differences in rev-vdW-DF2 by a mean 0.08 eV (4% of their mean size) and at most 0.37 eV, in 9 cases, and the formation energies by a mean 0.05 eV (4% of their mean size) and at most 0.20 eV, in 9 cases.", "With three times the starts, on the same potential, 1 of 119 states and 1 of 15 tops were new or over 0.05 eV lower."], "sites": [{"site_under_the_outermost_atoms_Å": 0.2, "the_guest_lies": "beside or over the vacancy, rather than in it", "formation_energy_eV": {"rev-vdW-DF2": -0.63, "RPBE": -0.1, "BEEF-vdW": -0.35, "r²SCAN+rVV10": -0.66, "range": "0.56 eV, 129% of their mean size", "signs": "agree"}, "energy_over_that_at_4.2_Å_eV": {"rev-vdW-DF2": -5.36, "RPBE": -5.37, "BEEF-vdW": -5.45, "r²SCAN+rVV10": -6.12, "range": "0.76 eV, 14% of their mean size", "signs": "agree"}, "in_rev-vdW-DF2": {"move_off_the_site_Å": 2.25, "height_over_the_clean_face's_outermost_atoms_Å": 1.63, "nearest_neighbours_Å": {"Ni": [2.5], "Al": [2.69, 2.7]}, "bader_charge_e": -0.68, "largest_move_of_a_film_atom_Å": 0.11, "it_and_its_neighbours_Å": "Br 0.00 0.00 1.63; Ni -0.56 1.58 -0.22; Al 1.92 0.84 -0.06; Al -2.03 -0.55 -0.06"}}, {"site_under_the_outermost_atoms_Å": 2.1, "the_guest_lies": "in the site", "formation_energy_eV": {"rev-vdW-DF2": 3.86, "RPBE": 4.54, "BEEF-vdW": 4.32, "r²SCAN+rVV10": 4.56, "range": "0.70 eV, 16% of their mean size", "signs": "agree"}, "energy_over_that_at_4.2_Å_eV": {"rev-vdW-DF2": -0.87, "RPBE": -0.73, "BEEF-vdW": -0.79, "r²SCAN+rVV10": -0.9, "range": "0.17 eV, 21% of their mean size", "signs": "agree"}, "in_rev-vdW-DF2": {"move_off_the_site_Å": 0.54, "height_over_the_clean_face's_outermost_atoms_Å": -1.6, "nearest_neighbours_Å": {"Ni": [2.57, 2.57, 2.99, 2.99], "Al": [2.64, 2.64, 2.68, 2.68, 2.72, 2.72, 2.97, 2.97]}, "bader_charge_e": -0.99, "largest_move_of_a_film_atom_Å": 0.62, "it_and_its_neighbours_Å": "Br 0.00 0.00 -1.60; Ni 1.94 0.70 -0.06; Ni -1.94 -0.70 -0.06; Al 1.48 2.13 -2.11; Al -1.48 -2.13 -2.11; Al -2.54 0.71 -2.10; Al 2.54 -0.71 -2.10; Al 0.54 -1.51 0.59; Al -0.54 1.51 0.60; Al -0.48 1.36 -4.20; Al 0.48 -1.36 -4.20; Ni -0.99 2.76 -2.17; Ni 0.99 -2.77 -2.17"}}, {"site_under_the_outermost_atoms_Å": 4.2, "the_guest_lies": "in the site", "formation_energy_eV": {"rev-vdW-DF2": 4.73, "RPBE": 5.27, "BEEF-vdW": 5.11, "r²SCAN+rVV10": 5.47, "range": "0.74 eV, 14% of their mean size", "signs": "agree"}, "in_rev-vdW-DF2": {"move_off_the_site_Å": 0.11, "height_over_the_clean_face's_outermost_atoms_Å": -4.04, "nearest_neighbours_Å": {"Al": [2.61, 2.61, 2.66, 2.66, 2.68, 2.69, 2.7, 2.7], "Ni": [2.89, 2.9, 2.95, 2.95, 3.03, 3.03]}, "bader_charge_e": -1.14, "largest_move_of_a_film_atom_Å": 0.31, "it_and_its_neighbours_Å": "Br 0.00 0.00 -4.04; Al 1.47 2.16 -4.11; Al -1.47 -2.16 -4.11; Al -2.56 0.73 -4.11; Al 2.56 -0.73 -4.11; Al -0.50 1.41 -6.27; Al 0.50 -1.41 -6.27; Al 0.52 -1.47 -1.84; Al -0.53 1.46 -1.84; Ni 1.94 0.69 -2.01; Ni -1.94 -0.69 -2.01; Ni -0.99 2.77 -4.07; Ni 0.99 -2.77 -4.07; Ni -1.97 -0.70 -6.23; Ni 1.97 0.70 -6.23"}}], "doubts": ["Some of these results are doubtful; see the notes after them."], "notes_on_the_results": {"doubts": ["The state at 2.1 Å isn't the lowest that was found. A structure with one of the film's atoms moved by over 1.5 Å lies 1.76 eV lower, in rev-vdW-DF2 on the structures' mesh, and such structures weren't sought for themselves."]}, "run_times": ["rev-vdW-DF2 single points on a crystal at several volumes in VASP, 2 runs (1 to 2 atoms): 356 to 381 s each on 16 vCPUs (AMD EPYC).", "RPBE single points on a crystal at several volumes in VASP, 2 runs (1 to 2 atoms): 28 to 41 s each on 16 vCPUs (AMD EPYC).", "BEEF-vdW single points on a crystal at several volumes in VASP, 2 runs (1 to 2 atoms): 380 to 385 s each on 16 vCPUs (AMD EPYC).", "r²SCAN+rVV10 single points on a crystal at several volumes in VASP, 2 runs (1 to 2 atoms): 86 to 106 s each on 16 vCPUs (AMD EPYC).", "a search with the learned potential PET-MAD, 4 runs (72 atoms): 45 to 80 s each on 16 vCPUs (AMD EPYC, Intel Xeon).", "rev-vdW-DF2 relaxation of a slab in VASP, with the learned potential PET-MAD choosing the steps, 6 runs (72 atoms): 704 to 1,261 s each on 16 vCPUs (AMD EPYC).", "rev-vdW-DF2 single point on a slab in VASP, with Bader's charges by critic2, 4 runs (72 atoms): 423 to 755 s each on 16 vCPUs (AMD EPYC, Intel Xeon).", "RPBE, BEEF-vdW and r²SCAN+rVV10 single points on a slab in VASP, 4 runs (72 atoms): 2,192 to 3,221 s each on 16 vCPUs (AMD EPYC).", "rev-vdW-DF2 test for spin in VASP, 4 runs (72 atoms): 915 to 1,837 s each on 16 vCPUs (AMD EPYC, Intel Xeon).", "rev-vdW-DF2 relaxation of a molecule, and its single points in four functionals, in VASP, 2 runs (2 atoms): 132 to 145 s each on 16 vCPUs (AMD EPYC)."]}